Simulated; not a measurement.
{"step": "H in the N vacancy → the vacancy + H on a nearby anion, in a cell of charge +2", "site": "a vacancy of N", "place": "3.9 Å into the Al₀.₂₅Ga₀.₇₅N from interface 1, the metal face, (0001), of Al₀.₂₅Ga₀.₇₅N under SiO₂", "stack": "SiO₂ on the polar faces of Al₀.₂₅Ga₀.₇₅N", "series": ["the reactions of one N vacancy (at N92, a vacancy of N) in a stack of SiO₂ on the polar faces of Al₀.₂₅Ga₀.₇₅N, by the reagent", "the step H in the N vacancy → the vacancy + H on a nearby anion, in a cell of charge +2, at the N vacancy of Al₀.₂₅Ga₀.₇₅N in a stack of SiO₂ on the polar faces of Al₀.₂₅Ga₀.₇₅N, by its depth at interface 1, the metal face, (0001), of Al₀.₂₅Ga₀.₇₅N under SiO₂"], "model": "The clean cell has 266 atoms and is 11.5 × 11.5 Å in the plane. It repeats 12 Å of Al₀.₂₅Ga₀.₇₅N and 13 Å of amorphous SiO₂, with no vacuum. In the plane the Al₀.₂₅Ga₀.₇₅N has r²SCAN's lattice constant of GaN (a = 3.184 Å). About a quarter of each plane's cations are Al, at random, but its band edges are an ordered alloy's. The film is one small, fully bonded network of about 2.3 g/cm³, which stands in for the glass. Interface 1 has nine Ga–O and three Al–O bonds to the film. Interface 2 has seven N–Si and four N–Ga bonds to the film, with four Ga atoms in the film beside it. Both faces' bonding was chosen by counting electrons, to fill every bond and to offset the crystal's polarisation. The cell has one threefold Al atom and three threefold O atoms. The cell began with the bonds of a model of SiO₂ on the polar faces of GaN. That is one of 48 networks that were annealed by switching bonds under a model of springs, with six H atoms on chosen sorts of site. The learned potential PET-MAD relaxed the lowest, and r²SCAN chose among eight for a low energy, a clean gap, a small field in the channel and a usual density. The cell was aged until 47 anneals and pushes with PET-MAD proposed nothing that r²SCAN put 0.01 eV lower. r²SCAN then relaxed its atoms and its period. A real interface has many local structures, and this is only one.", "method": "Plane-wave PAW DFT in our DFT code, with waves that fade out about a cutoff of 510 eV and end at 561, the one k-point (¼, ¼, ¼) and 0.01 eV of Gaussian smearing. A model of springs sketched routes for this step, with its possible partners and the sides from which they meet. A learned potential followed those, and proposed 4 routes. The meta-GGA r²SCAN took a single point at each one's top, and relaxed the ends of each, with all atoms free in a fixed lattice. It ran a climbing-image nudged elastic band of five inner images on 2 of them, and the one with about the lowest top is given, with a preference for the named bonds and for low ends. The screened hybrid HSE06 then relaxed that route's ends and band again. The values in the double range-separated hybrid HISS are single points on HSE06's structures. A charge's periodic images are removed by this study's own solution of Komsa and Pasquarello's model for layered dielectrics. A band edge is the bulk's in the same functional, lined up by the potential in its layer. Every functional's start, top and end were solved with a search for lower electronic states. This is one step at one site of one model, and another mechanism can be lower. The energies have no vibrations, tunnelling or temperature.", "known_errors": "Against 10 measured activation energies of H₂'s reaction with dangling bonds and of the H's loss, with zero-point terms, HSE06 was 0.35 eV off on average (16% of their size). That missed our marks, but beat predicting no change between like cases. The others' mean misses were: HISS 0.36 eV (17%), r²SCAN 0.39 eV (18%). At the Si and Ge of a channel, its barriers counted from H₂ in the gas were on average 0.33 eV too low (21%), and its energies to free an H atom 0.48 eV too high (18%). Some of the measured barriers count from H₂ dissolved in the oxide, which could move that first error by 0.1 eV (6%) either way. Those are all in Si, SiGe, SiC or SiO₂, and no other material's, passivant's or step's energy was checked. In 162 cases drawn at random, a wider search from another seed found a top over 0.1 eV lower in r²SCAN for 11, by up to 1.05 eV (65% of its barrier). In 124 cases, VASP's r²SCAN barrier on the same structures differed by 0.01 eV on average (0.9%).", "notes": ["In r²SCAN another route's end, with the products placed otherwise, lies 0.10 eV under this one's, so the barrier from there is that much higher."], "conventions": "The reaction energy is the end's less the start's. Each is this route's own local minimum, with the reactants or the products side by side, and their lowest form can lie well under it. Atoms keep their numbers in the clean stack, but for added ones and the site's own H, which follow those, and z runs across the layers. Each near atom is given in one periodic image, so a bond may cross the cell's edge. An IAO charge is an atom's charge in our DFT code's intrinsic atomic orbitals. This thin cell's gap is wider than the bulk's, so it can hold a carrier on atoms that it would leave in a thick layer.", "bonds_in_HSE06": {"broken": ["N124–Ga138"], "formed": ["N124–H267"]}, "barrier_eV": {"HSE06": 2.11, "HISS": 2.38, "r²SCAN": 2.08}, "reverse_barrier_eV": {"HSE06": 1.0, "HISS": 1.14, "r²SCAN": 0.86}, "reaction_energy_eV": {"HSE06": 1.11, "HISS": 1.24, "r²SCAN": 1.21}, "agreement_of_the_functionals": {"spread_of_the_barrier": "0.30 eV, or 14% of HSE06's barrier", "all_give_the_reaction_energy_one_sign": true}, "paths": {"HSE06": {"distance_along_it_angstrom": [0.0, 0.69, 1.52, 2.43, 2.86, 3.16, 4.2], "uncorrected_energy_eV": [0.0, 0.44, 2.11, 1.42, 1.44, 1.44, 1.1], "lengths_angstrom": {"Al109–H267": [2.2, 1.95, 1.77, 1.99, 2.01, 1.95, 2.03], "N124–Ga138": [2.02, 2.0, 2.16, 2.08, 2.14, 2.26, 2.87], "N124–H267": [2.94, 2.39, 1.45, 1.03, 1.03, 1.03, 1.03]}}, "r²SCAN": {"distance_along_it_angstrom": [0.0, 0.75, 1.51, 2.03, 2.94, 4.01, 4.62], "uncorrected_energy_eV": [0.0, 0.57, 2.08, 1.57, 1.34, 1.36, 1.2], "lengths_angstrom": {"Al109–H267": [2.18, 1.91, 1.75, 1.84, 2.14, 1.96, 2.03], "N124–Ga138": [2.02, 2.01, 2.16, 2.2, 2.05, 2.5, 2.85], "N124–H267": [2.93, 2.31, 1.44, 1.05, 1.02, 1.04, 1.03]}}}, "hydrogen's_vibrations_in_r²SCAN": {"moving_atoms_with_all_others_held": ["H267"], "harmonic_modes_per_cm": {"start": [649, 774, 864], "top": ["1274i", 723, 1565], "end": [901, 1093, 3195]}, "zero_point_energy_to_add_eV": {"barrier": {"H": 0.0, "D": 0.0}, "reverse_barrier": {"H": -0.18, "D": -0.127}, "reaction_energy": {"H": 0.18, "D": 0.127}}}, "rates": {"about": "Estimates as (kT/h) exp(−barrier/kT), with any zero-point term above, and with no entropy or tunnelling. They are for atoms that already lie as at that end, so the supply of a reactant isn't in them. A barrier under 0.15 eV has none, nor has a path with no top between its ends, or an end that is held or that lies over a dip. The isotope ratio is from the harmonic partition functions of the modes above. An error of 0.1 eV is a factor of 18 at 125 °C, and of 6 at 400 °C.", "forward at 125 °C": {"log10_per_second": {"HSE06": -13.8, "HISS": -17.2, "r²SCAN": -13.4}, "spread_in_decades": 3.8, "rate_over_that_with_D_for_every_moving_H": 1.2}, "forward at 400 °C": {"log10_per_second": {"HSE06": -2.7, "HISS": -4.7, "r²SCAN": -2.4}, "spread_in_decades": 2.3, "rate_over_that_with_D_for_every_moving_H": 1.3}, "reverse at 125 °C": {"log10_per_second": {"HSE06": 2.5, "HISS": 0.8, "r²SCAN": 4.3}, "spread_in_decades": 3.5, "rate_over_that_with_D_for_every_moving_H": 4.6}, "reverse at 400 °C": {"log10_per_second": {"HSE06": 7.0, "HISS": 6.0, "r²SCAN": 8.1}, "spread_in_decades": 2.1, "rate_over_that_with_D_for_every_moving_H": 2.5}}, "electrons_in_HSE06": {"gap of Al₀.₂₅Ga₀.₇₅N, eV": 3.72, "start": {"iao_charges": {"H267": -0.21, "Al106": 1.04, "Al109": 1.08, "Ga77": 0.86, "Ga117": 0.83, "N124": -0.95}, "localised orbitals over the valence edge of Al₀.₂₅Ga₀.₇₅N": [{"eV": 3.47, "spin": "both", "filling": 0.0, "largest_shares": {"H267": 0.18, "Ga117": 0.17, "Al109": 0.06, "N132": 0.06}}]}, "top": {"iao_charges": {"H267": 0.12, "Al106": 0.94, "Al109": 1.05, "Ga77": 0.8, "Ga117": 0.64, "N124": -0.92}, "localised orbitals over the valence edge of Al₀.₂₅Ga₀.₇₅N": [{"eV": -0.35, "spin": "both", "filling": 1.0, "largest_shares": {"H267": 0.16, "N124": 0.15, "Ga117": 0.09, "Al106": 0.06}}, {"eV": 3.13, "spin": "both", "filling": 0.0, "largest_shares": {"Ga77": 0.24, "H267": 0.14, "N124": 0.08, "N72": 0.05}}]}, "end": {"iao_charges": {"H267": 0.28, "Al106": 0.95, "Al109": 1.0, "Ga77": 0.63, "Ga117": 0.64, "N124": -0.9}, "localised orbitals over the valence edge of Al₀.₂₅Ga₀.₇₅N": [{"eV": -0.37, "spin": "both", "filling": 1.0, "largest_shares": {"Ga117": 0.12, "Ga77": 0.12, "Al106": 0.1, "Al109": 0.07}}, {"eV": 3.29, "spin": "both", "filling": 0.0, "largest_shares": {"Ga117": 0.18, "Al109": 0.1, "Ga77": 0.1, "Al106": 0.06}}]}}, "ends_in_HSE06": {"start": [{"atom": "H267", "bonds_angstrom": {}}, {"atom": "Al106", "bonds_angstrom": {"N91": 1.848, "N97": 1.86, "N121": 1.893}, "bond_angles_degrees": [112.0, 115.3, 115.5]}, {"atom": "Al109", "bonds_angstrom": {"N124": 1.787, "N93": 1.823, "N95": 1.836}, "bond_angles_degrees": [111.0, 111.2, 120.4]}, {"atom": "Ga77", "bonds_angstrom": {"N61": 1.875, "N64": 1.881, "N72": 1.886}, "bond_angles_degrees": [116.8, 118.3, 120.3]}, {"atom": "Ga117", "bonds_angstrom": {"N94": 1.892, "N99": 1.899, "N132": 1.916}, "bond_angles_degrees": [114.6, 115.3, 115.9]}, {"atom": "N124", "bonds_angstrom": {"Al109": 1.787, "Ga137": 1.895, "Ga140": 1.969, "Ga138": 2.018}, "bond_angles_degrees": [96.5, 104.1, 106.9, 111.2, 113.8, 122.3]}], "end": [{"atom": "H267", "bonds_angstrom": {"N124": 1.027}}, {"atom": "Al106", "bonds_angstrom": {"N91": 1.861, "N97": 1.868, "N121": 1.931}, "bond_angles_degrees": [111.1, 111.3, 113.5]}, {"atom": "Al109", "bonds_angstrom": {"N93": 1.823, "N124": 1.833, "N95": 1.849}, "bond_angles_degrees": [97.8, 114.4, 121.8]}, {"atom": "Ga77", "bonds_angstrom": {"N61": 1.929, "N72": 1.939, "N64": 1.951}, "bond_angles_degrees": [109.0, 111.1, 112.9]}, {"atom": "Ga117", "bonds_angstrom": {"N99": 1.935, "N94": 1.94, "N132": 2.001}, "bond_angles_degrees": [108.6, 109.1, 110.9]}, {"atom": "N124", "bonds_angstrom": {"H267": 1.027, "Al109": 1.833, "Ga137": 1.922, "Ga140": 2.017}, "bond_angles_degrees": [81.3, 85.7, 86.4, 100.5, 122.6, 134.2]}]}, "near_atoms_in_HSE06_angstrom": {"start": {"H267": [-0.27, -0.61, -1.11], "N124": [0.2, 1.27, 1.1], "Al109": [0.28, 1.48, -0.67], "Ga137": [-0.06, -0.42, 1.91], "Ga117": [1.27, -2.02, -0.54], "Al106": [-2.07, -1.11, -0.52], "N121": [-1.87, -1.04, 1.37], "N132": [1.09, -1.88, 1.36], "N95": [2.0, 1.81, -1.23], "N93": [-1.09, 2.51, -1.27], "Ga140": [1.94, 1.65, 1.94], "Ga138": [-1.15, 2.47, 2.0], "N94": [2.86, -1.31, -1.27], "N91": [-3.21, 0.15, -1.24], "Ga112": [3.34, 0.49, -0.62], "Ga77": [-0.18, -0.6, -3.54], "O151": [1.13, 0.52, 3.35], "N127": [3.37, 0.49, 1.32], "Ga139": [2.94, -1.31, 1.88], "N97": [-2.36, -2.81, -1.23], "N64": [0.23, 1.23, -3.74], "H156": [-1.03, 2.3, 3.51], "Ga80": [2.04, 1.76, -3.19], "Ga78": [-1.12, 2.54, -3.22], "Al113": [2.46, 3.54, -0.51], "Ga110": [-0.63, 4.3, -0.62], "N125": [-0.69, 4.29, 1.36]}, "top, those over 0.1 Å from the start": {"H267": [0.0, 0.0, 0.0], "N124": [0.2, 1.07, 0.95], "Al109": [0.33, 1.53, -0.82], "Ga137": [-0.06, -0.52, 2.06], "Ga117": [1.12, -1.87, -0.58], "Ga77": [-0.16, -0.59, -3.42], "H156": [-0.86, 2.16, 3.4]}, "end, those over 0.1 Å from the start": {"H267": [1.24, 0.31, 0.54], "N124": [0.5, 0.94, 0.86], "Al109": [0.28, 1.37, -0.91], "Ga137": [-0.1, -0.51, 1.97], "Ga117": [1.1, -1.9, -0.66], "Ga138": [-1.4, 2.67, 2.16], "Ga77": [-0.17, -0.62, -3.14], "H156": [-0.76, 2.01, 3.37]}}, "other_routes_in_r²SCAN": ["Its top lies 0.18 eV over the given one's."], "run_times": ["r²SCAN relaxation in our DFT code (266 atoms): 43 s on 16 vCPUs (AMD EPYC).", "r²SCAN single point with a search for lower states in our DFT code, 4 runs (266 atoms): 146 to 522 s each on 16 vCPUs (AMD EPYC, Intel Xeon).", "sketches of the reaction's routes from a model of springs: 5 s on 2 vCPUs (AMD EPYC).", "searches for saddles and their ends with a learned potential, and not DFT (266 atoms): 56 s on one shared H100.", "r²SCAN single point in our DFT code, 4 runs (266 atoms): 52 to 147 s each on 16 vCPUs (AMD EPYC, Intel Xeon).", "r²SCAN relaxation of a reaction's end in our DFT code, 8 runs (266 atoms): 95 to 282 s each on 16 vCPUs (AMD EPYC, AMD EPYC 9755, Intel Xeon).", "r²SCAN elastic band in our DFT code, 2 runs (266 atoms): 828 to 2,767 s each on 16 vCPUs (AMD EPYC, Intel Xeon).", "HSE06 relaxation in our DFT code (266 atoms): 25 s on one H100.", "HSE06 single point with a search for lower states in our DFT code (266 atoms): 35 s on one H200.", "HSE06 relaxation of a reaction's end in our DFT code, 2 runs (266 atoms): 353 to 603 s each on 16 vCPUs (AMD EPYC 9755, Intel Xeon).", "HSE06 elastic band in our DFT code (266 atoms): 2,368 s on 32 vCPUs (AMD EPYC).", "HSE06 single point with a search for lower states in our DFT code, 3 runs (266 atoms): 674 to 2,074 s each on 32 vCPUs (AMD EPYC, Intel Xeon).", "HISS single point with a search for lower states in our DFT code, 3 runs (266 atoms): 796 to 1,064 s each on 32 vCPUs (AMD EPYC, Intel Xeon).", "HISS single point with a search for lower states in our DFT code (266 atoms): 73 s on one H100.", "r²SCAN displacements of hydrogen in our DFT code, 3 runs (266 atoms): 187 to 466 s each on 16 vCPUs (AMD EPYC, Intel Xeon)."]}